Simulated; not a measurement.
{"series": "Splitting the dimer of MCl2(OEt), in the gas", "what_changes": "the central atom, M", "about": "These values are gathered from the members' own records, and the series may have further members that aren't given here. A pair of members is compared in the methods that have both. The methods disagree on it if two put it in opposite orders, each by more than any stated margin, and it's otherwise too close to tell if one is within that margin. Signs are counted likewise. A percentage is null where the mean size is within the margin. Agreement between methods doesn't show that they're right.", "quantities": [{"quantity": "the reaction's enthalpy at 298 K, in kJ/mol", "methods_and_checks": ["Single points, in Gaussian bases, on PBE0-D3(BJ) structures, with shared vibrational and spin–orbit terms. CCSD(T) is in a triple-zeta basis, with MP2's correction to quadruple zeta. A member may never have been made. The check that follows covers only the members that are marked as within it. On 20 measured enthalpies of splitting dimers (halides of Li, Na, K, Al, Ga, In, Sn and Fe, and Al2Me6), ωB97M-V is off by a mean of 5 kJ/mol (3.1%), and passes the marks that were set beforehand."], "members": [{"member": "BCl2(OEt)", "note": "The dimer is bridged by 2 OEt.", "ωB97M-V": 46.8, "PBE0-D3(BJ)": 42.0, "r²SCAN-D4": 34.7, "ωB97M(2)": 44.8, "CCSD(T)": 46.1}, {"member": "AlCl2(OEt)", "note": "The dimer is bridged by 2 OEt.", "ωB97M-V": 298.4, "PBE0-D3(BJ)": 297.4, "r²SCAN-D4": 297.5, "ωB97M(2)": 295.4, "CCSD(T)": 299.1}, {"member": "InCl2(OEt)", "note": "The dimer is bridged by 2 OEt.", "ωB97M-V": 245.7, "PBE0-D3(BJ)": 231.8, "r²SCAN-D4": 236.6, "ωB97M(2)": 247.9, "CCSD(T)": 248.7}], "agreement": {"margin": 4.0, "all methods": {"on_each_member's_sign": {"agree": 3, "disagree": 0}, "on_each_pair's_order": {"agree": 3, "disagree": 0}}, "PBE0-D3(BJ) against ωB97M-V": {"on_each_member's_sign": {"agree": 3, "disagree": 0}, "on_each_pair's_order": {"agree": 3, "disagree": 0}, "mean_difference": -6.57, "mean_absolute_difference_as_percent_of_the_mean_size": 3.3, "mean_absolute_difference_in_changes_between_members_as_percent_of_their_mean_size": 5.1}, "r²SCAN-D4 against ωB97M-V": {"on_each_member's_sign": {"agree": 3, "disagree": 0}, "on_each_pair's_order": {"agree": 3, "disagree": 0}, "mean_difference": -7.37, "mean_absolute_difference_as_percent_of_the_mean_size": 3.7, "mean_absolute_difference_in_changes_between_members_as_percent_of_their_mean_size": 4.5}, "ωB97M(2) against ωB97M-V": {"on_each_member's_sign": {"agree": 3, "disagree": 0}, "on_each_pair's_order": {"agree": 3, "disagree": 0}, "mean_difference": -0.933, "mean_absolute_difference_as_percent_of_the_mean_size": 1.2, "mean_absolute_difference_in_changes_between_members_as_percent_of_their_mean_size": 2.1}, "CCSD(T) against ωB97M-V": {"on_each_member's_sign": {"agree": 3, "disagree": 0}, "on_each_pair's_order": {"agree": 3, "disagree": 0}, "mean_difference": 1.0, "mean_absolute_difference_as_percent_of_the_mean_size": 0.7, "mean_absolute_difference_in_changes_between_members_as_percent_of_their_mean_size": 1.5}}}]}